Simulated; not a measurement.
{"formula": "Ag2PdSnF8", "space_group": "P-1", "property": "surface energy and band edges", "of": {"face": "(1 1 0)", "termination": "F, with F at 0.58 Å and F at 0.99 Å beneath it as cut"}, "method": {"name": "r²SCAN on a slab, with HSE06 for the band edges that are marked so", "program": "dft", "known_error": "In our tests on ten faces, ionisation energies were on average 0.4 eV off in HSE06 and 0.8 in r²SCAN, and up to 1.1 and 1.7 too low (MgO), and seven faces' affinities 0.3 and 0.4 eV off on average, and up to 0.9 and 1.2; the surface energy is untested."}, "notes": ["The cut breaks 8.1 Ag–F (2.51 to 2.60 Å) bonds per nm², for the two new faces together.", "The slab is bare and stoichiometric. A learned potential (PET-OMat) chose its cut and starting positions, from which r²SCAN relaxed it, with its middle held. A reconstruction may have been missed.", "The values leave out spin–orbit coupling.", "The remaining notes are on the crystal's structure and ground state.", "r²SCAN puts Cu's and Ag's filled d levels too high, so such a compound's gap is typically 1 to 2 eV too narrow, and can close."], "caution": "Some of these results are doubtful; see the notes after them.", "structure": {"cell": {"a": 4.857, "b": 5.251, "c": 7.202, "alpha": 84.71, "beta": 87.82, "gamma": 85.19}, "sites": [["Ag", "2i", 0.4342, 0.5109, 0.7518], ["Pd", "1a", 0, 0, 0], ["Sn", "1b", 0, 0, 0.5], ["F", "2i", 0.1357, 0.1256, 0.7376], ["F", "2i", 0.1197, 0.2972, 0.3445], ["F", "2i", 0.3076, 0.7352, 1.0121], ["F", "2i", 0.3519, 0.7965, 0.461]], "relaxed_in": "r²SCAN", "starting_structure": "a calculated one from the Alexandria database", "slab": {"atoms": 60, "thickness_A": 18.5, "surface_cell": {"a": 6.85, "b": 7.2, "gamma": 87.5}}}, "values": {"surface_energy_J_per_m2": 0.13, "ionisation_energy_eV": 6.8, "electron_affinity_eV": 5.47, "ionisation_energy_hse06_eV": 7.84, "electron_affinity_hse06_eV": 4.87, "gap_at_face_eV": 1.33, "tensile_surface_stress_averaged_over_directions_N_per_m": 0.5, "outer_atoms_move_out_from_slab_middle_A": {"F": -0.05}}, "ground_state": {"method": "r²SCAN", "program": "dft", "energy_above_hull_meV_per_atom": 48, "magnetic_order": "none"}, "notes_on_the_results": {"notes": ["The face is weakly bound and r²SCAN lacks long-range dispersion forces, so its surface energy may be too low."]}, "run_times": {"this_property": ["The learned potential PET-OMat, first guess at the structure, which DFT may not use (12 atoms): 9 s on 4 vCPUs (Intel Xeon).", "The learned potential PET-OMat, screening and relaxations of candidate slabs, 3 runs (at most 128 atoms): from 2.1 min (1 face) to 7.7 min (16 faces) on 16 vCPUs (Intel Xeon), summing to 12 min.", "r²SCAN relaxation in a fixed cell, 7 runs (cell with vacuum): from 23 s (48 atoms, 12 k-points, 3 steps) to 63 s (36 atoms, 12 k-points, 14 steps) on 16 vCPUs (AMD EPYC), summing to 4.7 min.", "r²SCAN single point, 7 runs (cell with vacuum): from 10 s (36 atoms, 15 k-points) to 23 s (60 atoms, 9 k-points) on 16 vCPUs (AMD EPYC), summing to 2.0 min.", "r²SCAN single point, 6 runs: from 11 s (12 atoms, 63 k-points) to 25 s (36 atoms, 6 k-points, cell with vacuum) on 4 vCPUs (AMD EPYC), summing to 1.8 min.", "r²SCAN single point with band energies, 3 runs (cell with vacuum): from 38 s (48 atoms, 15 k-points, bands at 29 k-points) to 51 s (60 atoms, 12 k-points, bands at 29 k-points) on 16 vCPUs (AMD EPYC), summing to 2.2 min.", "r²SCAN single point with band energies, 2 runs (12 atoms, bands at 1 k-point): 11 s (48 k-points) and 15 s (90 k-points) on 4 vCPUs (AMD EPYC).", "HSE06 single point with band energies (12 atoms, 90 k-points, bands at 4 k-points): 34 s on 16 vCPUs (AMD EPYC).", "HSE06 single point, 3 runs (36 atoms, cell with vacuum): from 36 s to 56 s (both of those: 6 k-points) on 16 vCPUs, summing to 2.4 min.", "Together these used 6.6 vCPU-hours.", "These runs were for 4 cuts of its faces together."]}}